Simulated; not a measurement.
{"material": "amorphous SiO₂/largely crystalline HfO₂ with an oxide layer of 50% Cs and 50% Gd", "family": "dipole layers between amorphous silica and largely crystalline hafnia", "design": {"dopant": "Gd", "codopant": "Cs", "share": 50}, "added_cations_1e14_per_cm2": {"Cs": 3.63, "Gd": 3.63}, "method": "Learned potentials made this structure. NEP89 quenched the two films, and PET-MAD relaxed them, and then, with every mass set to 25 u, melted the middle of the stack at 5000 K, held it at 3200 K for 4.5 ps, cooled it to 1400 K in 9 ps and then to 100 K, and relaxed it. r²SCAN in VASP at 420 eV (PAW, Γ point, dipole correction) then relaxed it for up to 12 steps, towards 0.12 eV/Å. Atoms tagged 0 stayed where the potentials put them, and those tagged 2 moved as one body. A threshold shift is the vacuum step of a blank, which is the same stack with a layer of HfO₂, less this stack's. The learned potential is poor for open 4f shells, so it melted Y in place of Gd, and only the DFT relaxation tells the two apart. There Gd is trivalent, with its 4f electrons held in the core, so their levels are left out of the gap. Our DFT code has no PAW file of Eu, Gd or Yb with 4f in the core, so VASP calculated these cells. The undoped ones are our DFT code's.", "check_against_measurements": "This method missed its check: for six elements, differences between mean shifts were 0.32 V off, where 0.25 was allowed and predicting no change gives 0.44. That supports a large change's direction, and not its size. The other quantities are unchecked. No measured shift was compared for Cs. Measured with Gd alone, in other stacks: about −0.35 V from a cap of unknown dose, though +0.11 V without the gate's silicon overlayer (Caraveo-Frescas et al., Applied Physics Letters, 2012).", "limits": "There is no silicon channel, gate metal or fixed charge, and the layer was put at the interface by hand. The potentials have no explicit long-range electrostatics. PET-MAD's energies favour large dipoles more than r²SCAN's do, so it probably exaggerates differences between layers. The slab's free faces can set its gap. The melt's height is fixed by an assumed volume for each oxide, which the added thickness mostly repeats.", "note": "This is one small glass. Its step scatters from glass to glass by 0.6 to 1.2 V, depending on the layer, so only the mean of many is a prediction. A state's shares are of its weight inside VASP's PAW spheres, and another division would give other shares.", "zero_of_the_shifts": "The blank only adds HfO₂ to HfO₂, which should shift nothing, yet its vacuum step lies 0.26 ± 0.05 V from that of the stack with no layer, for an unknown cause. So the zero of these shifts is unsure by about that much, and those from the blank were mostly more negative than the measured ones.", "threshold_shift_of_all_cells_V": {"mean": -1.103, "standard_error": 0.09, "cells": 126, "mean_from_the_stack_with_no_layer": -0.842}, "r2SCAN": {"vacuum_step_hafnia_less_silica_eV": -0.439, "slab_gap_eV": 4.048, "highest_filled_state_shares": {"O": 0.92, "Si": 0.0, "Hf": 0.01, "Cs": 0.02, "Gd": 0.05}, "lowest_empty_state_shares": {"O": 0.28, "Si": 0.07, "Hf": 0.32, "Cs": 0.03, "Gd": 0.29}, "threshold_shift_V": -0.477, "largest_force_left_eV_per_angstrom": 0.188, "dopants": {"Cs": {"effective_coordination_number": 6.04, "oxygen_bond_angstrom": 3.081, "share_of_its_oxygens_on_Si": 0.74, "share_of_its_oxygens_on_Hf": 0.32}, "Gd": {"effective_coordination_number": 5.26, "oxygen_bond_angstrom": 2.259, "share_of_its_oxygens_on_Si": 0.22, "share_of_its_oxygens_on_Hf": 0.72}}, "Si_O_Si_bridges": 45, "oxygens_on_one_Si": 6, "O_O_bonds": 0}, "structure_from_the_learned_potentials": {"cell_angstrom": [10.5, 10.5, 30.0], "elements": "O O O O O O O O O O Si O O Si O Si O Si Si Si O O Si O Si Si O O O O O O O O O Si Si Si Si O O O O Si Si Si Si O O O O O O Si O Si Si Si O Si Si O O O Si O O O O O O O O O Hf O O Hf O O O O Hf Hf O Hf Hf O O O O O O O Hf Hf Hf O O O Hf O O O O Hf O O O O O Hf Hf O O O O Hf O O O Hf Hf O O Hf Hf O O O Hf O Hf O O Hf Hf O Hf O Hf O O O Cs O O O Cs Gd O O O Cs Gd Gd Gd O O Cs", "tags": "1111110101100110011011001100011111101000000011001010110101000101010000002122121222221111211211111221122111122212122222112121221122222111112122111111111111111111", "positions_angstrom": [[10.46, 4.663, 10.746], [4.391, 6.781, 12.921], [9.735, 10.032, 10.921], [1.356, 0.632, 10.038], [8.976, 6.703, 11.062], [2.136, 5.473, 12.211], [4.453, 9.65, 6.824], [10.001, 0.403, 13.33], [8.537, 1.467, 6.376], [7.082, 7.03, 12.891], [3.755, 5.423, 12.15], [7.376, 3.233, 5.063], [0.946, 4.693, 7.065], [4.305, 3.394, 14.519], [5.709, 0.118, 10.646], [6.876, 3.673, 8.986], [5.668, 2.308, 6.588], [6.682, 10.108, 11.828], [0.977, 2.228, 10.358], [7.638, 4.477, 6.104], [7.715, 4.575, 10.07], [6.964, 2.112, 9.469], [7.037, 1.801, 5.848], [3.736, 7.984, 8.883], [9.324, 0.776, 11.901], [0.002, 10.301, 9.55], [4.227, 7.091, 6.477], [0.634, 2.072, 6.656], [2.06, 8.692, 6.958], [9.526, 8.234, 13.236], [4.313, 4.128, 12.966], [4.133, 5.662, 10.542], [7.674, 8.925, 11.374], [9.944, 2.039, 11.071], [0.03, 4.37, 13.427], [10.15, 5.696, 7.088], [8.418, 7.727, 12.159], [1.544, 3.213, 7.394], [5.978, 0.838, 9.235], [6.539, 0.26, 5.471], [0.088, 8.867, 8.79], [5.784, 6.479, 8.453], [7.687, 3.846, 7.602], [4.573, 2.698, 7.714], [5.649, 7.679, 12.408], [4.745, 6.909, 9.646], [0.469, 8.68, 7.208], [9.09, 5.178, 5.963], [5.511, 7.74, 10.791], [5.279, 3.87, 8.628], [5.658, 9.287, 12.859], [10.352, 9.984, 6.432], [3.004, 3.891, 15.368], [9.696, 9.554, 14.313], [9.738, 0.863, 8.563], [0.877, 4.386, 12.116], [5.798, 6.813, 6.846], [9.158, 5.395, 10.12], [4.536, 1.378, 8.67], [9.944, 0.983, 6.962], [3.575, 8.362, 7.294], [3.008, 9.256, 16.326], [6.461, 5.6, 6.017], [5.534, 3.986, 15.445], [6.073, 9.755, 6.687], [4.305, 1.76, 14.551], [9.519, 5.755, 8.582], [6.605, 8.215, 6.535], [3.15, 3.108, 7.053], [6.627, 10.364, 8.103], [1.504, 2.949, 8.982], [10.481, 7.232, 6.691], [4.629, 1.414, 23.12], [1.455, 8.148, 18.809], [1.126, 8.135, 24.51], [1.124, 9.388, 22.926], [6.364, 0.036, 21.232], [6.375, 5.55, 23.409], [0.941, 5.631, 19.35], [1.129, 6.663, 23.122], [6.375, 4.175, 24.879], [8.123, 9.39, 22.927], [9.876, 5.552, 23.409], [4.628, 2.883, 24.511], [2.945, 2.858, 20.976], [1.234, 4.186, 20.761], [9.907, 1.164, 19.382], [9.872, 4.862, 21.325], [8.126, 6.666, 23.119], [0.881, 2.614, 19.551], [6.319, 2.901, 20.827], [1.129, 4.137, 22.93], [4.687, 7.818, 19.255], [6.365, 8.041, 21.2], [2.876, 6.713, 19.28], [1.194, 9.161, 20.816], [2.813, 1.388, 19.53], [2.878, 1.735, 24.937], [2.876, 4.176, 24.888], [0.501, 9.496, 15.26], [8.042, 4.107, 20.743], [9.871, 1.737, 24.937], [2.878, 6.987, 24.937], [6.387, 5.377, 21.294], [6.329, 0.36, 17.25], [6.356, 6.712, 19.712], [3.024, 6.004, 17.492], [6.376, 9.427, 24.885], [8.126, 1.418, 23.111], [4.626, 6.665, 23.118], [4.971, 5.243, 19.16], [9.874, 0.301, 23.41], [4.641, 3.95, 20.718], [6.375, 6.984, 24.936], [9.876, 6.986, 24.935], [4.632, 9.39, 22.924], [4.623, 4.138, 22.928], [2.876, 0.301, 23.409], [1.206, 0.017, 19.345], [2.828, 0.102, 21.297], [1.125, 1.413, 23.126], [4.578, 9.221, 20.806], [4.628, 8.134, 24.509], [9.88, 0.123, 21.244], [2.876, 9.428, 24.878], [8.126, 2.885, 24.506], [1.331, 9.687, 17.251], [8.56, 2.658, 19.484], [8.126, 4.142, 22.924], [6.381, 1.734, 24.934], [8.125, 8.135, 24.51], [9.874, 4.178, 24.881], [6.378, 0.298, 23.409], [2.946, 5.386, 21.065], [2.444, 1.032, 17.458], [9.806, 6.897, 19.012], [8.044, 9.231, 20.819], [9.884, 8.067, 20.665], [1.126, 2.886, 24.514], [8.16, 0.039, 19.311], [2.877, 5.548, 23.414], [9.871, 9.428, 24.882], [2.848, 8.066, 21.023], [4.365, 2.7, 18.818], [2.711, 10.481, 12.844], [1.695, 2.984, 11.604], [8.309, 9.65, 15.071], [7.704, 0.83, 12.182], [8.143, 5.292, 15.035], [4.32, 0.444, 16.427], [7.767, 8.046, 19.037], [9.779, 7.833, 17.327], [8.154, 5.549, 19.272], [1.698, 6.654, 15.056], [6.325, 1.295, 19.293], [8.197, 9.583, 17.232], [4.206, 4.307, 17.195], [10.0, 0.404, 17.505], [4.414, 0.095, 19.323], [0.468, 2.519, 15.593]]}, "structure_after_r2SCAN": {"cell_angstrom": [10.5, 10.5, 30.0], "elements": "O O O O O O O O O O Si O O Si O Si O Si Si Si O O Si O Si Si O O O O O O O O O Si Si Si Si O O O O Si Si Si Si O O O O O O Si O Si Si Si O Si Si O O O Si O O O O O O O O O Hf O O Hf O O O O Hf Hf O Hf Hf O O O O O O O Hf Hf Hf O O O Hf O O O O Hf O O O O O Hf Hf O O O O Hf O O O Hf Hf O O Hf Hf O O O Hf O Hf O O Hf Hf O Hf O Hf O O O Cs O O O Cs Gd O O O Cs Gd Gd Gd O O Cs", "tags": "1111110101100110011011001100011111101000000011001010110101000101010000002122121222221111211211111221122111122212122222112121221122222111112122111111111111111111", "positions_angstrom": [[10.453, 4.672, 10.684], [4.363, 6.781, 12.864], [9.641, 10.065, 10.864], [1.327, 0.635, 10.054], [8.931, 6.715, 11.023], [2.115, 5.519, 12.115], [4.453, 9.65, 6.824], [10.006, 0.45, 13.213], [8.537, 1.467, 6.376], [7.074, 7.036, 12.9], [3.73, 5.453, 12.044], [7.376, 3.233, 5.063], [0.946, 4.693, 7.065], [4.291, 3.432, 14.254], [5.696, 0.104, 10.633], [6.876, 3.673, 8.986], [5.668, 2.308, 6.588], [6.648, 10.122, 11.846], [0.947, 2.243, 10.356], [7.638, 4.477, 6.104], [7.699, 4.58, 10.065], [6.971, 2.109, 9.45], [7.037, 1.801, 5.848], [3.736, 7.984, 8.883], [9.261, 0.829, 11.826], [-0.015, 10.302, 9.547], [4.227, 7.091, 6.477], [0.634, 2.072, 6.656], [2.06, 8.692, 6.958], [9.571, 8.24, 13.138], [4.346, 4.122, 12.711], [4.086, 5.69, 10.449], [7.641, 8.94, 11.395], [9.89, 2.084, 10.997], [-0.031, 4.512, 13.339], [10.15, 5.696, 7.088], [8.396, 7.726, 12.14], [1.544, 3.213, 7.394], [5.978, 0.838, 9.235], [6.539, 0.26, 5.471], [0.088, 8.867, 8.79], [5.784, 6.479, 8.453], [7.687, 3.846, 7.602], [4.573, 2.698, 7.714], [5.64, 7.68, 12.403], [4.752, 6.929, 9.631], [0.469, 8.68, 7.208], [9.09, 5.178, 5.963], [5.528, 7.73, 10.782], [5.279, 3.87, 8.628], [5.622, 9.286, 12.858], [10.352, 9.984, 6.432], [2.961, 3.986, 15.027], [9.647, 9.598, 14.153], [9.738, 0.863, 8.563], [0.858, 4.441, 12.058], [5.798, 6.813, 6.846], [9.135, 5.401, 10.109], [4.536, 1.378, 8.67], [9.944, 0.983, 6.962], [3.575, 8.362, 7.294], [2.983, 9.461, 16.028], [6.461, 5.6, 6.017], [5.496, 4.041, 15.2], [6.073, 9.755, 6.687], [4.287, 1.807, 14.267], [9.519, 5.755, 8.582], [6.605, 8.215, 6.535], [3.15, 3.108, 7.053], [6.627, 10.364, 8.103], [1.504, 2.949, 8.982], [10.481, 7.232, 6.691], [4.55, 1.686, 22.766], [1.347, 8.396, 18.437], [1.048, 8.407, 24.155], [1.045, 9.661, 22.572], [6.284, 0.283, 20.894], [6.296, 5.822, 23.055], [0.881, 5.847, 19.005], [1.05, 6.935, 22.768], [6.296, 4.448, 24.525], [8.044, 9.663, 22.572], [9.797, 5.824, 23.055], [4.549, 3.155, 24.157], [2.856, 3.128, 20.665], [1.156, 4.433, 20.431], [9.855, 1.372, 19.072], [9.784, 5.173, 20.949], [8.047, 6.938, 22.765], [0.809, 2.839, 19.244], [6.234, 3.186, 20.521], [1.05, 4.41, 22.575], [4.588, 8.065, 18.933], [6.256, 8.302, 20.876], [2.769, 6.973, 18.938], [1.09, 9.396, 20.496], [2.747, 1.642, 19.249], [2.799, 2.008, 24.583], [2.797, 4.449, 24.534], [0.397, 9.55, 15.159], [7.945, 4.346, 20.438], [9.793, 2.009, 24.582], [2.799, 7.259, 24.583], [6.303, 5.643, 20.968], [6.376, 0.523, 16.97], [6.238, 6.958, 19.407], [2.958, 6.251, 17.167], [6.297, 9.699, 24.531], [8.048, 1.691, 22.757], [4.548, 6.938, 22.764], [4.88, 5.495, 18.848], [9.795, 0.573, 23.056], [4.55, 4.213, 20.399], [6.296, 7.256, 24.582], [9.797, 7.259, 24.581], [4.553, 9.662, 22.57], [4.544, 4.41, 22.574], [2.797, 0.573, 23.055], [1.162, 0.264, 19.051], [2.777, 0.363, 20.965], [1.046, 1.686, 22.772], [4.488, 9.479, 20.465], [4.549, 8.407, 24.155], [9.835, 0.381, 20.921], [2.798, 9.7, 24.524], [8.047, 3.157, 24.151], [1.356, 9.945, 16.996], [8.508, 2.862, 19.243], [8.047, 4.415, 22.569], [6.302, 2.006, 24.58], [8.046, 8.407, 24.156], [9.796, 4.45, 24.527], [6.3, 0.57, 23.055], [2.852, 5.646, 20.726], [2.406, 1.269, 17.174], [9.654, 6.992, 18.748], [7.964, 9.441, 20.509], [9.812, 8.319, 20.322], [1.047, 3.159, 24.16], [8.135, 0.237, 19.019], [2.798, 5.821, 23.06], [9.792, 9.7, 24.528], [2.75, 8.33, 20.661], [4.293, 2.941, 18.554], [2.657, 10.33, 12.801], [1.643, 3.003, 11.61], [8.192, 9.722, 14.762], [7.653, 0.876, 12.148], [8.125, 5.262, 15.102], [4.339, 0.616, 16.213], [7.695, 8.238, 18.786], [9.506, 7.627, 16.975], [7.994, 5.718, 18.93], [1.485, 6.768, 14.862], [6.312, 1.543, 18.997], [8.161, 9.682, 16.962], [4.109, 4.501, 16.891], [9.96, 0.545, 17.228], [4.338, 0.332, 18.964], [0.453, 2.618, 15.322]]}, "run_times": ["melt and quench of 2 cells with the learned potential PET-MAD, 64 runs (160 atoms): 2,176 to 5,678 s each on 4 vCPUs (AMD EPYC, Intel Xeon).", "r²SCAN relaxation in VASP, 126 runs (160 atoms): 1,190 to 7,216 s each on 16 vCPUs (AMD EPYC, Intel Xeon).", "HSE06 single point in VASP, 4 runs (160 atoms): 1,273 to 1,780 s each on 16 vCPUs (AMD EPYC, Intel Xeon)."]}